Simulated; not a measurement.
{"formula": "Fe2As2O7·2H2O", "space_group": "P2_1/c", "property": "Bader charges", "method": {"name": "r²SCAN+U (U = 2.5 eV on Fe), with Bader's analysis of the density", "program": "our DFT code", "known_error": "In our tests on over 100 crystals, our DFT code's and VASP's mean charges of an element differed by 0.01 e in the median, and by about 0.3 e at most, in perchlorates, where our DFT code's match a calculation with all the electrons."}, "notes": ["Sites are numbered by element in the order of the structure's list, and are given only where an element's atoms differ by 0.05 e or more.", "A Bader charge is not an oxidation state: in a salt it's usually smaller, and in an alloy it also counts how the atoms share the space.", "Our own script averages the atoms' charges, and gives any maximum of the density on a bond between two like atoms of a non-metal or metalloid to those atoms.", "The remaining notes are on the crystal's structure and ground state.", "In our tests on oxides, the gap in r²SCAN with a U missed measured ones by 0.5 eV on average, and was about as often too wide as too narrow.", "r²SCAN+U can choose the wrong magnetic order, or give one to a crystal that really has none."], "structure": {"cell": {"a": 6.665, "b": 14.438, "c": 9.544, "beta": 127.51}, "sites": [["Fe", "4e", 0.1777, 0.1135, 0.416], ["Fe", "4e", 0.3029, 0.7462, 0.8508], ["H", "4e", 0.0339, 0.5519, 0.703], ["H", "4e", 0.1374, 0.0278, 0.7415], ["H", "4e", 0.3775, 0.6046, 0.5396], ["H", "4e", 0.444, 0.1769, 0.8185], ["As", "4e", 0.1331, 0.185, 0.0672], ["As", "4e", 0.3847, 0.5814, 0.1473], ["O", "4e", 0.0276, 0.4996, 0.2654], ["O", "4e", 0.0419, 0.2003, 0.1957], ["O", "4e", 0.0996, 0.6564, 0.6411], ["O", "4e", 0.1872, 0.6499, 0.1538], ["O", "4e", 0.3007, 0.0292, 0.6253], ["O", "4e", 0.318, 0.0834, 0.1425], ["O", "4e", 0.3301, 0.2288, 0.6019], ["O", "4e", 0.4464, 0.6254, 0.0143], ["O", "4e", 0.4875, 0.6558, 0.5623]], "relaxed_in": "r²SCAN+U (U = 2.5 eV on Fe)", "starting_structure": "a measured one from the Crystallography Open Database"}, "values": {"mean_charges_e": {"Fe": 1.55, "H": 0.63, "As": 2.82, "O": -1.25}, "charges_of_unlike_sites_e": {"O1": -1.26, "O2": -1.27, "O3": -1.23, "O4": -1.27, "O5": -1.24, "O6": -1.21, "O7": -1.26, "O8": -1.26, "O9": -1.23}, "mean_basin_volumes_Å3": {"Fe": 9.9, "H": 2.1, "As": 7.8, "O": 15.3}}, "ground_state": {"method": "r²SCAN+U", "program": "our DFT code", "energy_above_hull_meV_per_atom": 13, "magnetic_order": "antiferromagnetic"}, "run_times": {"this_property": ["Our DFT code, r²SCAN+U single point with Bader charges (136 atoms, 32 k-points, spin-polarised): 9.8 min on 32 vCPUs (Intel Xeon)."]}}